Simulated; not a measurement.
{"formula": "InGaAs2", "space_group": "R3m", "property": "surface energy and band edges", "of": {"face": "(0 1 -1 8)", "terminations": ["As, with InGaAs at 0.12 Å beneath it as cut", "InGaAs, with As at 0.12 Å beneath it as cut"]}, "method": {"name": "r²SCAN+rVV10 on a slab, with HSE06 for the band edges that are marked so", "program": "dft", "known_error": "In our tests on ten faces, ionisation energies were on average 0.4 eV off in HSE06 and 0.8 in r²SCAN, and up to 1.1 and 1.7 too low (MgO), and seven faces' affinities 0.3 and 0.4 eV off on average, and up to 0.9 and 1.2; the surface energy is untested."}, "notes": ["The cut breaks 4.1 Ga–As (2.44 to 2.51 Å) and 4.1 In–As (2.58 to 2.63 Å) bonds per nm², for the two new faces together.", "The slab's two sides differ, so its energy and stress are their means, and any pair of numbers is in the order of the terminations.", "The slab is bare and stoichiometric. A learned potential (PET-OMat) chose its cut and starting positions, from which r²SCAN+rVV10 relaxed it, with its middle held. A reconstruction may have been missed."], "caution": "The crystal's structure or ground state is in some doubt; see the notes after the results.", "values": {"mean_surface_energy_J_per_m2": 0.72, "ionisation_energy_eV": [5.04, 4.88], "electron_affinity_eV": [4.88, 4.72], "ionisation_energy_hse06_eV": [5.18, 5.02], "electron_affinity_hse06_eV": [4.68, 4.52], "mean_tensile_surface_stress_averaged_over_directions_N_per_m": 0.7, "outer_atoms_move_out_from_slab_middle_A": [{"As": 0.38}, {"Ga": -0.59, "In": -0.39, "As": 0.1}]}, "structure": {"cell": {"a": 4.147, "c": 20.384}, "sites": [["In", "3a", 0, 0, 0], ["Ga", "3a", 0, 0, 0.4995], ["As", "3a", 0, 0, 0.1291], ["As", "3a", 0, 0, 0.619]], "relaxed_in": "r²SCAN+rVV10", "starting_structure": "a calculated one from the Alexandria database", "slab": {"atoms": 40, "thickness_A": 20.8, "surface_cell": {"a": 4.15, "b": 11.74, "gamma": 90.0}}}, "ground_state": {"method": "r²SCAN+rVV10", "program": "dft", "energy_above_hull_meV_per_atom": 34, "magnetic_order": "none"}, "notes_on_the_results": {"notes": ["The remaining notes are on the crystal's structure and ground state.", "Another structure of this formula, one from Alexandria in space group I-42d, lies 25 meV per atom below the crystal.", "In r²SCAN+rVV10, a gap as narrow as this crystal's is often half the real one, or less."]}, "run_times": {"this_property": ["The learned potential PET-OMat, first guess at the structure, which DFT may not use (4 atoms): 10 s on 4 vCPUs (AMD EPYC).", "The learned potential PET-OMat, screening and relaxations of candidate slabs, 4 runs (at most 128 atoms): from 29 s (1 face) to 3.4 min (12 faces) on 16 vCPUs, summing to 5.5 min.", "r²SCAN+rVV10 relaxation in a fixed cell, 4 runs (cell with vacuum): from 31 s (28 atoms, 12 k-points, 4 steps) to 75 s (40 atoms, 16 k-points, 5 steps) on 16 vCPUs (AMD EPYC), summing to 3.8 min.", "r²SCAN+rVV10 single point, 18 runs: from 20 s (28 atoms, 8 k-points, cell with vacuum) to 4.6 min (56 atoms, 56 k-points, cell with vacuum) on 16 vCPUs (AMD EPYC), summing to 26 min.", "r²SCAN+rVV10 single point, 7 runs: from 19 s (4 atoms, 272 k-points) to 1.9 min (4 atoms, 2,128 k-points) on 4 vCPUs (AMD EPYC), summing to 4.4 min.", "r²SCAN+rVV10 single point with band energies, 2 runs (40 atoms, cell with vacuum): 76 s (21 k-points, bands at 21 k-points) and 84 s (16 k-points, bands at 20 k-points) on 16 vCPUs (AMD EPYC).", "r²SCAN+rVV10 single point with band energies (4 atoms, 196 k-points, bands at 1 k-point): 8 s on 4 vCPUs (AMD EPYC).", "HSE06 single point with band energies, 2 runs (4 atoms, 196 k-points): 16 s (bands at 3 k-points) and 24 s (bands at 2 k-points) on 16 vCPUs (AMD EPYC).", "HSE06 single point, 2 runs (28 atoms, cell with vacuum): 9.3 min (9 k-points) and 13 min (8 k-points) on 16 vCPUs (AMD EPYC).", "Together these used 17 vCPU-hours.", "These runs were for 6 cuts of its faces together."]}}